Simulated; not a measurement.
{"material": "amorphous SiO₂/largely crystalline HfO₂ with an oxide layer of Tm, at 3.6×10¹⁴ cations/cm²", "family": "thinner and thicker dipole layers between amorphous silica and largely crystalline hafnia", "design": {"dopant": "Tm", "codopant": null, "share": 50, "cations": 4}, "added_cations_1e14_per_cm2": {"Tm": 3.63}, "method": "Learned potentials made this structure. NEP89 quenched the two films, and PET-MAD relaxed them, and then, with every mass set to 25 u, melted the middle of the stack at 5000 K, held it at 3200 K for 4.5 ps, cooled it to 1400 K in 9 ps and then to 100 K, and relaxed it. r²SCAN in our DFT code at 500 eV (PAW, Γ point, dipole correction) then relaxed it for up to 12 steps, towards 0.12 eV/Å. Atoms tagged 0 stayed where the potentials put them, and those tagged 2 moved as one body. The undoped stacks' and crystalline oxides' values were calculated beforehand in our DFT code, with the same PAW files. A threshold shift is the vacuum step of a blank, which is the same stack with a layer of HfO₂, less this stack's. The learned potential is poor for open 4f shells, so it melted Lu in place of Tm, and only the DFT relaxation tells the two apart. There Tm is trivalent, with its 4f electrons held in the core, so their levels are left out of the gap. The blank's layer has as many cations as this one. What HSE06 adds to the blank is taken from a blank with eight. No cell was tested for whether bonds still join the silica to the hafnia.", "check_against_measurements": "At this dose the method failed its check. With La, Al and Y, mean shifts from the blank were 0.165 V off, where predicting no shift gives 0.166, though the three came out in the measured order. From the stack with no layer, which wasn't the check's zero, they were 0.05 V off. The measured values were interpolated or scaled from other doses, and the other elements and quantities are unchecked at this one. No measured shift was compared for Tm.", "limits": "There is no silicon channel, gate metal or fixed charge, and the layer was put at the interface by hand. The potentials have no explicit long-range electrostatics. PET-MAD's energies favour large dipoles more than r²SCAN's do, so it probably exaggerates differences between layers. The slab's free faces can set its gap. The melt's height is fixed by an assumed volume for each oxide, which the added thickness mostly repeats.", "note": "This is one small glass. Its step scatters from glass to glass by 0.6 to 1.2 V, depending on the layer, so only the mean of many is a prediction. A state's shares are as our DFT code divides it among the atoms, and another division would give other shares.", "caution": "Some of these results are doubtful; see the notes after them.", "zero_of_the_shifts": "The blank only adds HfO₂ to HfO₂, which should shift nothing, yet its vacuum step lies 0.21 ± 0.05 V from that of the stack with no layer, for an unknown cause. So the zero of these shifts is unsure by about that much, and those from the blank were mostly more negative than the measured ones. This layer's mean shift is negative from the blank and positive from the stack with no layer, so the calculation doesn't show which way it moves a threshold.", "threshold_shift_of_all_cells_V": {"mean": -0.012, "standard_error": 0.068, "cells": 128, "mean_from_the_stack_with_no_layer": 0.201}, "r2SCAN": {"vacuum_step_hafnia_less_silica_eV": -0.795, "slab_gap_eV": 3.686, "highest_filled_state_shares": {"O": 0.93, "Si": 0.03, "Hf": 0.01, "Tm": 0.02}, "lowest_empty_state_shares": {"O": 0.39, "Si": 0.0, "Hf": 0.6, "Tm": 0.0}, "threshold_shift_V": -0.938, "largest_force_left_eV_per_angstrom": 0.071, "dopants": {"Tm": {"effective_coordination_number": 5.18, "oxygen_bond_angstrom": 2.221, "share_of_its_oxygens_on_Si": 0.39, "share_of_its_oxygens_on_Hf": 0.67}}, "Si_O_Si_bridges": 42, "oxygens_on_one_Si": 12, "O_O_bonds": 0}, "structure_from_the_learned_potentials": {"cell_angstrom": [10.5, 10.5, 28.0], "elements": "O O O O Si O O Si Si Si O O Si O O O O Si Si O O O O O Si Si O Si O O O O O Si Si Si O Si Si Si Si O O O O O O Si O O O O O O O O O O Si Si Si O O Si O O Si O O O Si O O O O O Hf O O Hf O O O O Hf O O O O O O O Hf O Hf O Hf O O Hf O O Hf Hf Hf Hf O Hf Hf O O Hf O O Hf O O O O O O Hf Hf O Hf O O O O O Hf Hf Hf O O Hf O Hf O O Hf O O O O O Tm Tm O O O Tm Tm O", "tags": "1011010000011000100100010110010101111111100011011001010111101110100100012111122221221221111122111222111211122112121221212111211212122222122112221111111111", "positions_angstrom": [[2.535, 6.52, 10.314], [8.428, 9.501, 7.515], [1.274, 2.563, 9.65], [0.284, 6.994, 13.165], [6.46, 1.243, 6.039], [5.837, 0.598, 14.711], [7.334, 5.438, 5.756], [0.918, 10.482, 6.553], [5.293, 10.36, 8.284], [8.407, 6.592, 6.214], [3.147, 2.494, 6.122], [8.981, 5.312, 12.601], [5.912, 6.958, 10.544], [2.041, 4.934, 6.092], [6.105, 4.55, 8.006], [6.341, 0.931, 7.631], [5.288, 0.137, 9.856], [0.314, 2.493, 8.366], [7.405, 8.448, 8.211], [1.389, 0.043, 10.143], [0.814, 1.424, 7.276], [8.409, 8.034, 5.384], [5.873, 8.886, 7.822], [2.039, 1.811, 12.133], [0.693, 5.272, 6.96], [2.592, 9.853, 15.218], [6.571, 6.794, 12.036], [3.574, 0.929, 6.167], [9.287, 2.164, 8.759], [5.167, 2.801, 9.948], [3.861, 0.274, 7.643], [8.344, 7.777, 14.456], [2.281, 0.068, 5.655], [0.409, 9.559, 9.323], [8.397, 4.438, 13.908], [0.1, 5.462, 12.397], [0.705, 8.19, 18.715], [1.043, 6.578, 9.748], [8.918, 1.204, 10.016], [4.694, 1.228, 13.764], [1.022, 8.504, 13.002], [7.872, 6.982, 7.706], [10.147, 10.115, 5.605], [5.003, 0.852, 5.369], [4.622, 7.944, 10.722], [0.337, 8.047, 9.878], [0.218, 3.897, 7.625], [5.761, 1.447, 10.702], [10.282, 9.407, 12.564], [9.927, 5.966, 6.189], [1.153, 6.205, 8.188], [5.254, 5.514, 10.013], [7.592, 0.254, 5.379], [2.317, 8.428, 12.056], [3.555, 4.084, 8.133], [7.429, 1.429, 10.589], [1.53, 8.79, 14.533], [5.271, 1.218, 12.2], [1.17, 1.496, 10.894], [6.264, 4.364, 6.374], [3.338, 7.296, 11.482], [9.386, 10.167, 9.654], [0.16, 5.679, 10.768], [4.898, 4.13, 9.046], [9.986, 1.563, 11.231], [6.743, 2.852, 5.924], [3.355, 4.049, 6.507], [1.082, 4.426, 13.039], [0.94, 9.397, 7.757], [4.732, 4.597, 5.819], [8.635, 9.6, 5.906], [7.127, 7.92, 9.813], [4.516, 9.607, 20.816], [5.654, 6.266, 17.926], [0.442, 0.417, 18.264], [3.151, 0.806, 18.933], [7.489, 6.217, 18.542], [7.285, 0.86, 22.575], [1.987, 9.605, 20.609], [0.745, 2.607, 22.198], [7.285, 7.863, 22.587], [8.735, 6.192, 17.008], [7.284, 4.356, 22.582], [4.842, 4.361, 22.624], [9.845, 7.156, 15.627], [4.841, 7.855, 22.627], [4.52, 2.609, 20.811], [0.662, 4.533, 18.635], [8.897, 2.601, 17.005], [3.248, 7.801, 18.705], [9.505, 4.944, 15.047], [3.83, 6.32, 12.662], [5.99, 2.608, 22.204], [9.763, 9.606, 20.818], [4.527, 4.4, 17.147], [0.899, 6.187, 16.643], [7.584, 2.496, 18.483], [4.843, 0.86, 22.627], [7.236, 6.116, 20.626], [5.988, 9.607, 22.208], [6.911, 4.99, 14.239], [6.553, 8.844, 16.854], [10.316, 1.126, 16.197], [0.74, 6.108, 22.2], [9.965, 4.368, 17.038], [2.225, 9.705, 18.271], [0.773, 2.936, 16.428], [3.402, 7.857, 21.095], [5.984, 6.108, 22.208], [3.301, 3.074, 16.621], [8.429, 2.887, 13.605], [8.649, 7.859, 21.109], [4.503, 5.884, 15.681], [7.234, 9.609, 20.622], [4.972, 7.754, 16.652], [4.519, 6.109, 20.807], [10.097, 4.361, 22.629], [9.746, 8.902, 16.595], [2.038, 7.86, 22.573], [5.527, 8.035, 14.656], [9.765, 6.111, 20.814], [1.671, 6.358, 18.528], [9.533, 9.449, 18.469], [8.617, 0.383, 15.342], [3.405, 4.358, 21.092], [3.395, 9.029, 16.411], [7.624, 9.8, 12.961], [1.992, 2.61, 20.609], [8.409, 7.879, 19.064], [2.038, 4.354, 22.567], [5.44, 6.245, 13.824], [3.407, 0.858, 21.093], [8.653, 4.36, 21.107], [10.098, 0.859, 22.627], [9.767, 2.611, 20.815], [0.743, 9.605, 22.199], [8.383, 4.368, 18.908], [8.655, 0.859, 21.104], [2.038, 0.855, 22.563], [3.292, 4.651, 18.775], [7.099, 9.594, 14.971], [1.989, 6.114, 20.614], [10.096, 7.856, 22.631], [7.24, 2.613, 20.62], [3.406, 0.145, 14.088], [8.377, 0.678, 18.939], [1.984, 2.8, 14.027], [2.066, 2.717, 18.278], [1.778, 0.232, 16.316], [4.085, 2.67, 14.021], [0.394, 1.328, 14.337], [8.479, 8.028, 12.395], [9.086, 0.95, 13.251], [6.002, 3.217, 17.679]]}, "structure_after_r2SCAN": {"cell_angstrom": [10.5, 10.5, 28.0], "elements": "O O O O Si O O Si Si Si O O Si O O O O Si Si O O O O O Si Si O Si O O O O O Si Si Si O Si Si Si Si O O O O O O Si O O O O O O O O O O Si Si Si O O Si O O Si O O O Si O O O O O Hf O O Hf O O O O Hf O O O O O O O Hf O Hf O Hf O O Hf O O Hf Hf Hf Hf O Hf Hf O O Hf O O Hf O O O O O O Hf Hf O Hf O O O O O Hf Hf Hf O O Hf O Hf O O Hf O O O O O Tm Tm O O O Tm Tm O", "tags": "1011010000011000100100010110010101111111100011011001010111101110100100012111122221221221111122111222111211122112121221212111211212122222122112221111111111", "positions_angstrom": [[2.588, 6.623, 10.202], [8.428, 9.501, 7.515], [1.286, 2.559, 9.638], [0.345, 6.994, 13.118], [6.46, 1.243, 6.039], [5.789, 0.529, 14.67], [7.334, 5.438, 5.756], [0.918, 10.482, 6.553], [5.293, 10.36, 8.284], [8.407, 6.592, 6.214], [3.147, 2.494, 6.122], [9.006, 5.359, 12.508], [5.914, 6.954, 10.519], [2.041, 4.934, 6.092], [6.105, 4.55, 8.006], [6.341, 0.931, 7.631], [5.302, 0.137, 9.85], [0.314, 2.493, 8.366], [7.405, 8.448, 8.211], [1.397, 0.038, 10.138], [0.814, 1.424, 7.276], [8.409, 8.034, 5.384], [5.873, 8.886, 7.822], [2.068, 1.828, 12.119], [0.693, 5.272, 6.96], [2.601, 9.898, 15.086], [6.559, 6.757, 11.999], [3.574, 0.929, 6.167], [9.287, 2.164, 8.759], [5.204, 2.802, 9.931], [3.861, 0.274, 7.643], [8.383, 7.78, 14.378], [2.281, 0.068, 5.655], [0.414, 9.554, 9.326], [8.392, 4.465, 13.794], [0.146, 5.453, 12.383], [0.803, 8.198, 18.524], [1.069, 6.592, 9.732], [8.942, 1.196, 10.002], [4.713, 1.247, 13.707], [1.021, 8.527, 12.904], [7.872, 6.982, 7.706], [10.147, 10.115, 5.605], [5.003, 0.852, 5.369], [4.666, 7.99, 10.688], [0.312, 8.036, 9.873], [0.218, 3.897, 7.625], [5.793, 1.447, 10.678], [10.253, 9.386, 12.466], [9.927, 5.966, 6.189], [1.153, 6.205, 8.188], [5.238, 5.523, 9.99], [7.592, 0.254, 5.379], [2.328, 8.485, 11.971], [3.555, 4.084, 8.133], [7.458, 1.4, 10.589], [1.53, 8.828, 14.429], [5.322, 1.229, 12.171], [1.192, 1.5, 10.892], [6.264, 4.364, 6.374], [3.356, 7.356, 11.411], [9.393, 10.161, 9.636], [0.27, 5.641, 10.757], [4.898, 4.13, 9.046], [10.009, 1.559, 11.209], [6.743, 2.852, 5.924], [3.355, 4.049, 6.507], [1.088, 4.405, 13.059], [0.94, 9.397, 7.757], [4.732, 4.597, 5.819], [8.635, 9.6, 5.906], [7.155, 7.925, 9.815], [4.574, 9.635, 20.602], [5.689, 6.122, 17.735], [0.53, 0.473, 18.156], [3.228, 0.829, 18.733], [7.527, 6.286, 18.322], [7.342, 0.889, 22.361], [2.045, 9.633, 20.396], [0.802, 2.635, 21.984], [7.342, 7.891, 22.373], [8.864, 6.276, 16.879], [7.342, 4.384, 22.368], [4.899, 4.389, 22.41], [9.944, 7.227, 15.482], [4.899, 7.883, 22.413], [4.578, 2.637, 20.597], [0.674, 4.565, 18.437], [8.856, 2.629, 16.786], [3.368, 7.782, 18.435], [9.502, 4.967, 14.921], [3.789, 6.341, 12.573], [6.047, 2.636, 21.99], [9.821, 9.635, 20.604], [4.527, 4.319, 16.962], [0.997, 6.217, 16.43], [7.572, 2.496, 18.275], [4.9, 0.888, 22.413], [7.294, 6.144, 20.412], [6.046, 9.635, 21.994], [6.916, 5.013, 14.172], [6.56, 8.658, 16.783], [10.243, 1.086, 16.057], [0.797, 6.136, 21.986], [9.938, 4.37, 16.865], [2.293, 9.742, 18.073], [0.73, 2.911, 16.271], [3.459, 7.886, 20.881], [6.042, 6.136, 21.994], [3.217, 3.085, 16.377], [8.403, 2.919, 13.459], [8.706, 7.887, 20.895], [4.416, 5.841, 15.557], [7.292, 9.637, 20.408], [4.911, 7.675, 16.586], [4.576, 6.138, 20.594], [10.155, 4.389, 22.415], [9.879, 9.023, 16.424], [2.096, 7.889, 22.36], [5.497, 7.976, 14.561], [9.822, 6.139, 20.6], [1.729, 6.348, 18.304], [9.628, 9.48, 18.324], [8.527, 0.357, 15.233], [3.462, 4.387, 20.878], [3.434, 9.084, 16.245], [7.555, 9.738, 12.885], [2.049, 2.638, 20.396], [8.486, 7.926, 18.871], [2.096, 4.383, 22.353], [5.383, 6.194, 13.751], [3.464, 0.886, 20.879], [8.71, 4.388, 20.893], [10.156, 0.887, 22.413], [9.825, 2.639, 20.601], [0.801, 9.633, 21.985], [8.364, 4.401, 18.662], [8.713, 0.887, 20.89], [2.096, 0.884, 22.349], [3.324, 4.602, 18.585], [7.052, 9.504, 14.876], [2.046, 6.142, 20.4], [10.153, 7.884, 22.417], [7.298, 2.642, 20.406], [3.374, 0.223, 13.959], [8.454, 0.711, 18.719], [2.007, 2.776, 14.092], [2.022, 2.668, 18.084], [1.791, 0.29, 16.169], [4.161, 2.713, 13.948], [0.312, 1.304, 14.223], [8.458, 7.984, 12.279], [8.985, 0.935, 13.156], [5.937, 3.05, 17.473]]}, "notes_on_the_results": {"known_limit": "Where our DFT code holds a lanthanide's 4f shell in the core, it uses pslibrary's PAW files with an added f projector. That projector was set by agreement with VASP, so a repeat in VASP isn't wholly independent. "}, "run_times": ["melt and quench of 2 cells with the learned potential PET-MAD, 64 runs (154 atoms): 1,906 to 5,126 s each on 4 vCPUs (AMD EPYC, Intel Xeon).", "r²SCAN relaxation in our DFT code, 128 runs (154 atoms): 114 to 823 s each on 16 vCPUs (AMD EPYC, Intel Xeon).", "HSE06 single point in our DFT code, 4 runs (154 atoms): 477 to 564 s each on 16 vCPUs (AMD EPYC)."]}